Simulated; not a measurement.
{"formula": "Ho3Tm5N8", "space_group": "R-3m", "property": "band gap", "method": {"name": "HSE06, without phonons or spin–orbit coupling", "program": "our DFT code", "known_error": "In our tests on six semiconductors with 4f electrons in the core, HSE06's gap was narrower than the measured one, mostly an edge of absorption, by 0.35 eV on average and by up to 0.6."}, "notes": ["Real 4f levels can lie within the gap, and absorb light below it.", "The remaining notes are on the crystal's structure and ground state.", "Ho and Tm are calculated as trivalent, with their 4f electrons held in the core, so those moments and levels are left out. Their PAW files are pslibrary's, regenerated with an added f projector that was set by agreement with VASP.", "Tm's empty 4f level may really lie below the conduction band, and narrow the gap."], "values": {"band_gap_eV": 0.96, "gap_type": "direct", "valence_top_at": "Γ", "conduction_bottom_at": "Γ", "least_direct_gap_eV": 0.96}, "structure": {"cell": {"a": 6.801, "c": 16.66}, "sites": [["Ho", "9d", 0.5, 0, 0.5], ["Tm", "3a", 0, 0, 0], ["Tm", "3b", 0, 0, 0.5], ["Tm", "9e", 0.5, 0, 0], ["N", "6c", 0, 0, 0.251], ["N", "18h", 0.166, 0.834, 0.584]], "relaxed_in": "r²SCAN", "starting_structure": "a calculated one from the Alexandria database"}, "ground_state": {"method": "r²SCAN", "program": "our DFT code", "energy_above_hull_meV_per_atom": 4, "band_gap_eV": 0.47, "magnetic_order_without_4f_moments": "none"}, "run_times": {"this_property": ["Our DFT code, HSE06 single point (16 atoms, 4×4×4 k-mesh): 61 s on 16 vCPUs (Intel Xeon)."]}}